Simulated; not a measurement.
{"formula": "Y3Mg3CuAg2", "space_group": "P-62m", "property": "plasma frequency and Fermi velocity", "method": {"name": "r²SCAN", "program": "The DFT code and BoltzTraP2 26.3.1", "known_error": "In our tests on 28 metals, its plasma frequencies missed the measured ones by 13% in the median and were mostly too high, most of all in the magnets Fe and FeSn, at 1.7 and 2.6 times the measured."}, "notes": ["BoltzTraP2 interpolated the bands from 228 irreducible k-points. The sums over the Fermi surface are at 300 K, without spin–orbit coupling. The plasma frequency is Drude's, unscreened. All electrons are taken to have one mean free path λ, which isn't calculated. Correlations that make electrons heavier are left out."], "values": {"plasma_frequency_eV": 3.83, "rms_fermi_velocity_1e5_m_per_s": 4.04, "resistivity_times_mean_free_path_1e-16_ohm_m2": 14.9, "lowest_plasma_frequency_eV": 3.24, "highest_plasma_frequency_eV": 4.81, "resistivity_times_mean_free_path_along_best_axis_1e-16_ohm_m2": 8.82, "resistivity_times_mean_free_path_along_worst_axis_1e-16_ohm_m2": 22.8}, "structure": {"cell": {"a": 7.58, "c": 4.12}, "sites": [["Y", "3f", 0.407, 0, 0], ["Mg", "3g", 0.7628, 0, 0.5], ["Cu", "1a", 0, 0, 0], ["Ag", "2d", "1/3", "2/3", 0.5]], "relaxed_in": "r²SCAN", "starting_structure": "a calculated one from the Open Quantum Materials Database"}, "ground_state": {"method": "r²SCAN", "program": "dft", "energy_above_hull_meV_per_atom": 0, "magnetic_order": "none"}, "notes_on_the_results": {"notes": ["The plasma frequency is 3.24 eV in the ab plane and 4.81 along c, with a root mean square of 3.83. On their own k-mesh, these sums have 0.78 states per eV and atom at the Fermi level.", "The resistivity times λ is 22.8 × 10⁻¹⁶ Ω m² in the ab plane and 8.82 along c, with a harmonic mean of 14.9."]}, "run_times": {"this_property": ["r²SCAN single point with band energies (9 atoms, 270 k-points, bands at 42 k-points): 27 s on 4 vCPUs (AMD EPYC).", "r²SCAN single point with band energies, 4 runs (9 atoms, 270 k-points): from 13 s (bands at 108 k-points) to 22 s (bands at 320 k-points) on 16 vCPUs (AMD EPYC), summing to 73 s.", "BoltzTraP2, band interpolation and Boltzmann transport, 3 runs (9 atoms, 6 bands): from 4 s (42 irreducible k-points) to 5 s (228 irreducible k-points) on 4 vCPUs (Intel Xeon), summing to 13 s.", "Together these used 22 vCPU-minutes."]}}